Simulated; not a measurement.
{"formula": "K2PbO3", "space_group": "P6_3/mcm", "property": "large polarons", "method": {"name": "r²SCAN, by Fröhlich's model and Feynman's solution of it, from the band masses, the Born charges and the vibrations at Γ", "program": "dft", "known_error": "In our tests on six simple semiconductors and halides, the electrons' coupling lay within 20% of the value that follows from measurements in five (listed by Devreese, arXiv:cond-mat/0004497) and was half of it in CuCl (whose measured phonon we took from memory), and holes, edges of d or f bands and compounds of Pb, Bi or Po weren't tested."}, "notes": ["Spin–orbit coupling is left out. Where an edge is made of the levels of Pb, other than s levels, it can change that carrier's mass severalfold, and the other values change with the mass.", "Masses are in electron masses, at the polar phonons' energy from each band edge, and α is the Fröhlich coupling. The model leaves out short-range forces, which can trap a carrier whatever its α.", "Here k is in the reciprocal vectors of the cell that is given.", "The remaining notes are on the crystal's structure and ground state.", "The measured crystal that matches it was made under high pressure, and may be only metastable at normal pressure.", "The gap in r²SCAN is typically 20 to 30% too narrow, by our tests."], "caution": "The crystal's structure or ground state is in some doubt; see the notes after the results.", "structure": {"cell": {"a": 6.014, "c": 12.405}, "sites": [["K", "2b", 0, 0, 0], ["K", "6g", 0.3113, 0, 0.25], ["Pb", "4d", "1/3", "2/3", 0], ["O", "12k", 0.3867, 0, 0.6001]], "relaxed_in": "r²SCAN", "starting_structure": "a measured one from the Crystallography Open Database"}, "values": {"electron_frohlich_coupling": 1.64, "electron_polaron_binding_meV": 87, "electron_polaron_mass_m_e": 0.55, "hole_frohlich_coupling": null, "hole_polaron_binding_meV": null, "hole_polaron_mass_m_e": null, "mean_longitudinal_polar_phonon_meV": 52}, "ground_state": {"method": "r²SCAN", "program": "dft", "energy_above_hull_meV_per_atom": 0, "magnetic_order": "none"}, "notes_on_the_results": {"notes": ["ε∞ is 4.04 and ε₀ is 11.0, and 1/ε∞ − 1/ε₀, as a mean over directions, is 0.157. The longitudinal polar modes that screen most lie between 41 and 59 meV.", "Electrons, at Γ: the conductivity mass is 0.41, and α uses ⟨√m⟩² = 0.41. Summed over the polar modes, α is 1.64, and with a mean phonon of 52 meV the length √(ħ/2mω) is 13.4 Å. The polaron is bound by 87.4 meV, and its mass is 0.55.", "Holes, at M: the conductivity mass is 6.8, and α uses ⟨√m⟩² = 8.6, over 2 bands. Summed over the polar modes, α is 7.73, and with a mean phonon of 51 meV the length √(ħ/2mω) is 2.9 Å. The polaron is bound by 473 meV, and its mass is 740. With the band's anisotropy, the coupling is taken to add to the polaron's mass as α = 9.96 would in a round band. The bands' mixing, which is left out, would make the polaron heavier. By direction and band, the masses run from about 2.7 to 200 or more, so one mass stands for them only roughly. The polaron's binding and mass are unsure, since so strongly coupled a carrier may well trap itself and hop, which a large polaron's model doesn't describe. None of these numbers for the holes counts as a value, since in r²SCAN another valley at a point near k = (0.22, 0.01, 0), or a flat stretch of the band, lies within 0.05 eV of their edge, and the model leaves that out.", "The remaining notes are on the crystal's structure and ground state.", "Learned potentials relaxed some other structures of this formula and put them higher, and DFT didn't calculate them, so one may still be lower."]}, "run_times": {"this_property": ["r²SCAN DFPT Γ-point phonons, permittivity and Born charges with their ground state (24 atoms, 75 k-points, further k-points of its own for the field's response): 70 s on 16 vCPUs (AMD EPYC).", "r²SCAN single point with band energies, 2 runs (24 atoms, 32 k-points): 8 s (bands at 42 k-points) and 10 s (bands at 49 k-points) on 16 vCPUs (AMD EPYC).", "r²SCAN single point with band energies, 3 runs (24 atoms, 32 k-points): from 11 s to 19 s (both of those: bands at 17 k-points) on 4 vCPUs (AMD EPYC), summing to 45 s.", "Together these used 26 vCPU-minutes."]}}